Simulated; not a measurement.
{"formula": "Gd2Ni7", "space_group": "R-3m", "property": "relaxed structure and formation energy", "method": {"name": "r²SCAN", "program": "dft", "known_error": "On magnetic metals in our tests, it missed measured formation enthalpies by 0.08 eV per atom and volumes by 2% on average."}, "notes": ["The hull is built from a list of measured and predicted phases of these elements, in the same method. Most of those were relaxed by a learned potential and then loosely by DFT, which in a few left the potential's cell as it was.", "In our tests the cohesive energies of 22 transition metals missed by 0.4 eV per atom on average, and a compound carries its elements' errors in proportion.", "The states at the Fermi level are averaged over about 0.1 eV.", "A label such as Gd1 counts that element's sites, in the structure's order.", "The formation energy is relative to ferromagnetic hcp Gd and ferromagnetic fcc Ni.", "r²SCAN can give a metal moments that are too large, or that the real one lacks, and can choose the wrong order."], "values": {"formation_energy_eV_per_atom": -0.311, "energy_above_hull_meV_per_atom": 0, "cohesive_energy_eV_per_atom": 4.82, "band_gap_eV": 0.0, "states_at_fermi_level_per_eV_per_atom": 0.78, "unenhanced_sommerfeld_coefficient_mJ_per_K2_per_mol_of_atoms": 1.83, "density_g_per_cm3": 9.62, "volume_Å3_per_atom": 13.91, "magnetic_order": "ferrimagnetic", "kind_of_order_is_decided_in_this_method": true, "net_moment_μB_per_formula_unit": 12.52, "dimensions_of_bonding": 3, "is_polar": false, "nearest_neighbours_Å": {"Ni–Ni": 2.41, "Gd–Ni": 2.81}, "neighbours": {"Gd1": "12 Ni (6 at 2.81, 3 at 2.92 and 3 at 3.12 Å) and 4 Gd (3 at 3.17 and 1 at 3.47 Å)", "Gd2": "18 Ni (6 at 2.84, 6 at 3.06 and 6 at 3.23 Å) and 2 Gd at 3.47 and 3.64 Å", "Ni1": "6 Ni at 2.51 Å and 6 Gd at 2.92 Å [icosahedron]", "Ni2 and Ni3": "9 Ni (6 at 2.41 to 2.43 and 3 at 2.83 Å) and 3 Gd at 2.84 Å", "Ni4": "8 Ni (2 at 2.42, 2 at 2.43 and 4 at 2.45 Å) and 4 Gd at 3.06 Å [icosahedron]", "Ni5": "7 Ni at 2.41 to 2.51 Å and 5 Gd (2 at 2.81, 1 at 3.12 and 2 at 3.23 Å) [icosahedron]"}, "lowest_mixture_of_other_formulas": [{"formula": "Gd5Ni19", "space_group": "R-3m", "share_of_atoms": 0.667, "formation_energy_eV_per_atom": -0.302, "structure_is_by_analogy": true}, {"formula": "GdNi3", "space_group": "R-3m", "share_of_atoms": 0.333, "formation_energy_eV_per_atom": -0.323, "structure_is_from": "the Materials Project"}], "energy_above_that_mixture_meV_per_atom": -2}, "measured": ["Measured at an unlisted temperature: a = 4.960 Å and c = 36.140 Å (Bulletin de la Societe Francaise de Mineralogie et de Cristallographie 92, 9, 1969; COD 1522366). The relaxed volume is 2.4% smaller. In the measured cell, the relaxed fractional coordinates put every atom within 0.16 Å of its measured place.", "The measured magnetic order is ferrimagnetic, in a sample that was 37% the hexagonal polytype, at 4 K, by magnetisation measurements, on a polycrystal (Paul-Boncour et al., arXiv:2502.02203, 2025).", "The measured Curie temperature is 117 K, in a sample that was 37% the hexagonal polytype, from the magnetisation at 0.1 T, on a polycrystal (Paul-Boncour et al., arXiv:2502.02203, 2025).", "A real order can be non-collinear, or repeat over a longer distance than any of the few arrangements that are calculated.", "Measured on Gd2Ni7 (phase not stated): saturation moment per atom 1.406 μB (probably not fully saturated).", "Measured on Gd2Ni7 (phase not stated): saturation moment per atom 1.406 μB.", "Measured: volume 14.26 Å³/atom (diffraction)."], "structure": {"cell": {"a": 4.909, "c": 36.001}, "sites": [["Gd", "6c", 0, 0, 0.3531], ["Gd", "6c", 0, 0, 0.4494], ["Ni", "3a", 0, 0, 0], ["Ni", "6c", 0, 0, 0.1121], ["Ni", "6c", 0, 0, 0.2216], ["Ni", "9d", 0.5, 0, 0.5], ["Ni", "18h", 0.1666, 0.8334, 0.7243]], "relaxed_in": "r²SCAN", "before_relaxation": {"source": "a measured one from the Crystallography Open Database", "space_group": "R-3m", "cell": {"a": 4.96, "c": 36.14}, "sites": [["Gd", "6c", 0, 0, 0.351], ["Gd", "6c", 0, 0, 0.445], ["Ni", "3a", 0, 0, 0], ["Ni", "6c", 0, 0, 0.112], ["Ni", "6c", 0, 0, 0.222], ["Ni", "9d", 0.5, 0, 0.5], ["Ni", "18h", 0.1667, 0.8333, 0.7223]]}}, "notes_on_the_results": {"notes": ["DFT reaches this structure both by itself and after a learned potential has taken the relaxation's first steps. No distortion of lower symmetry was looked for, except any that an order of spins or orbitals brings, so the crystal may be unstable against one.", "Another structure of this formula, one built by analogy with a form of Tb₂Ni₇, in space group P6_3/mmc, is level with the crystal, and has nearly the same volume.", "The relaxed crystal is itself among the listed phases, one from the Materials Project, and the Materials Project or the COD lists a sample in its space group."]}, "run_times": {"relaxation_and_ground_state": ["r²SCAN single point (18 atoms, 49 k-points, spin-polarised): 44 s on 4 vCPUs (AMD EPYC).", "r²SCAN single point, 30 runs (spin-polarised): from 56 s (18 atoms, 49 k-points) to 9.9 min (36 atoms, 128 k-points, light settings) on 16 vCPUs, summing to 1.8 h.", "r²SCAN relaxation, 2 runs (18 atoms, spin-polarised, 5 steps): 2.6 min (100 k-points) and 3.4 min (169 k-points) on 16 vCPUs (Intel Xeon).", "r²SCAN single point with band energies (18 atoms, 400 k-points, bands at 104 k-points, spin-polarised): 2.9 min on 16 vCPUs (Intel Xeon).", "Together these used 31 vCPU-hours."]}}